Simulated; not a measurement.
{"formula": "MgPt3Zn2", "space_group": "P4/mmm", "property": "plasma frequency and Fermi velocity", "method": {"name": "r²SCAN", "program": "The DFT code and BoltzTraP2 26.3.1", "known_error": "In our tests on 28 metals, its plasma frequencies missed the measured ones by 13% in the median and were mostly too high, most of all in the magnets Fe and FeSn, at 1.7 and 2.6 times the measured."}, "notes": ["BoltzTraP2 interpolated the bands from 225 irreducible k-points. The sums over the Fermi surface are at 300 K, without spin–orbit coupling. The plasma frequency is Drude's, unscreened. All electrons are taken to have one mean free path λ, which isn't calculated. Correlations that make electrons heavier are left out."], "values": {"plasma_frequency_eV": 6.94, "rms_fermi_velocity_1e5_m_per_s": 11.6, "resistivity_times_mean_free_path_1e-16_ohm_m2": 12.4, "lowest_plasma_frequency_eV": 6.76, "highest_plasma_frequency_eV": 7.28, "resistivity_times_mean_free_path_along_best_axis_1e-16_ohm_m2": 11.2, "resistivity_times_mean_free_path_along_worst_axis_1e-16_ohm_m2": 13.1}, "structure": {"cell": {"a": 2.896, "c": 10.426}, "sites": [["Mg", "1a", 0, 0, 0], ["Pt", "1d", 0.5, 0.5, 0.5], ["Pt", "2h", 0.5, 0.5, 0.177], ["Zn", "2g", 0, 0, 0.3377]], "relaxed_in": "r²SCAN", "starting_structure": "a calculated one from the Alexandria database"}, "ground_state": {"method": "r²SCAN", "program": "dft", "energy_above_hull_meV_per_atom": 6, "magnetic_order": "none"}, "notes_on_the_results": {"notes": ["The plasma frequency is 6.76 eV in the ab plane and 7.28 along c, with a root mean square of 6.94. On their own k-mesh, these sums have 0.20 states per eV and atom at the Fermi level.", "The resistivity times λ is 13.1 × 10⁻¹⁶ Ω m² in the ab plane and 11.2 along c, with a harmonic mean of 12.4."]}, "run_times": {"this_property": ["r²SCAN single point with band energies, 3 runs (6 atoms, 484 k-points): from 12 s (bands at 90 k-points) to 18 s (bands at 320 k-points) on 4 vCPUs (AMD EPYC), summing to 47 s.", "BoltzTraP2, band interpolation and Boltzmann transport, 2 runs (6 atoms, 8 bands): 11 s (225 irreducible k-points) and 13 s (90 irreducible k-points) on 4 vCPUs (AMD EPYC).", "Together these used 4.7 vCPU-minutes."]}}